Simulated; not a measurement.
{"material": "amorphous Hf₆₆Zr₃₄ oxynitride with 49% N", "family": "amorphous high-κ oxides", "design": {"base": "Hf", "second": "Zr", "second_percent": 34, "third": null, "third_percent": 0, "fourth": null, "fourth_percent": 0, "nitrogen": 49}, "nominal_atomic_percent": {"Hf": 25.32, "N": 30.2, "O": 31.43, "Zr": 13.04}, "method": "The learned potential PET-MAD-S 1.6 cooled 6 melts of about 100 atoms (starting temperature 4400 to 4500 K) at 99 to 300 K/ps, with its pressure corrected to DFT's, to 45% of their starting temperature, and then to 300 K in a few ps. r²SCAN+rVV10 then relaxed each glass's atoms and volume at 0 K. Springs kept the hot anions from pairing. So fast a quench leaves more disorder than a real glass has, and the composition may really crystallise or unmix. VASP then calculated the cells in r²SCAN+rVV10 at one k-point, without spin. A cell counts as relaxed if no force is over 0.15 eV/Å. A learned potential proposes how the ions follow a strain or a field, and directions in which it slides are pinned. That can leave one cell's modulus a fifth too high. The moduli are Voigt's averages, an upper bound. Neighbours are counted within 1.32 times the cation's usual distance to its three nearest anions, and their means are over the cations. The mean bond length averages each kind of bond's median. The formation energy is from the elements' crystals and molecules, whose runs had their own cutoff and k-meshes, with no correction. The electrons' responses are plain r²SCAN's. The spectrum is of independent electrons on a finer mesh, with the empty bands raised by HSE06's shift. Tauc's line is fitted where α is 30,000 to 200,000 per cm, and no gap is given where it ends well below the cells' lowest transitions. The index is at 633 nm, from ε∞ in a finite field, with that spectrum's dispersion.", "check_against_measurements": {"summary": "Against measurements on dense films and bulk glasses of oxides and oxynitrides, this method's mean error, and its root-mean-square error in a change, were: density 1% low and 5% (45 cases); Young's modulus 18% low and 21% (29 cases); index 1% high and 3% (34 cases); dielectric constant κ 3% low and 37% (76 cases); Tauc gap 13% low and 23% (31 cases, and 1 with no value). Over amorphous materials of all sorts, they were 1% high and 2% for 50 bond lengths, and 1% high and 13% for 53 coordination numbers. No formation energy or thermal conductivity was compared.", "properties": {"density": {"bar": "met", "least_change_taken_as_resolved": "12%"}, "Young's modulus": {"bar": "missed, with an error in a change of 21% (23% among films), against a bar of 11% and 64% for predicting no change", "least_change_taken_as_resolved": "26%"}, "refractive index": {"bar": "missed, with an error in a change of 4.1% among films, against a bar of 3.5% and 19% for predicting no change", "least_change_taken_as_resolved": "7%"}, "dielectric constant κ": {"bar": "missed, with an error in a change of 37% (45% among films), against a bar of 15% and 90% for predicting no change", "least_change_taken_as_resolved": "57%"}, "Tauc gap": {"bar": "missed, with an error in a change of 23%, against a bar of 9% and 39% for predicting no change", "least_change_taken_as_resolved": "26%"}, "mean bond length": {"bar": "missed, with an error in a change of 2.7% among films, against a bar of 2% and 22% for predicting no change", "least_change_taken_as_resolved": "4%"}, "mean coordination number": {"bar": "missed, with an error in a change of 13% (15% among films), against a bar of 10% and 69% for predicting no change", "least_change_taken_as_resolved": "17%"}}}, "known_limit": "In the comparison with measurements, five of nine films with much La or Zr had a calculated κ of 1.6 to 1.8 times the measured one, though two of LaLuO₃ had a third too little. So a rise in κ that comes from adding either may not be real.", "density_g_per_cm3": {"mean": 8.535, "standard_error": 0.057, "cells": 6}, "youngs_modulus_gpa": {"mean": 162.363, "standard_error": 5.209, "cells": 6}, "refractive_index": {"mean": 2.524, "standard_error": 0.014, "cells": 4}, "static_dielectric_constant": {"mean": 25.876, "standard_error": 0.648, "cells": 4}, "tauc_gap_ev": {"mean": 3.16, "standard_error": 0.069, "cells": 4}, "mean_coordination": {"mean": 5.895, "standard_error": 0.04, "cells": 6}, "mean_bond_length_angstrom": {"mean": 2.144, "standard_error": 0.003, "cells": 6}, "formation_energy_ev_per_atom": {"mean": -2.694, "standard_error": 0.01, "cells": 6}, "reuss_lower_bound_on_youngs_modulus_gpa": 139.037, "neighbours": {"Hf": {"N": {"number": 3.185, "median_distance_angstrom": 2.147}, "O": {"number": 2.675, "median_distance_angstrom": 2.117}}, "N": {"Hf": {"number": 2.672, "median_distance_angstrom": 2.147}, "Zr": {"number": 1.289, "median_distance_angstrom": 2.162}}, "O": {"Hf": {"number": 2.149, "median_distance_angstrom": 2.117}, "Zr": {"number": 1.239, "median_distance_angstrom": 2.163}}, "Zr": {"N": {"number": 2.974, "median_distance_angstrom": 2.162}, "O": {"number": 2.987, "median_distance_angstrom": 2.163}}}, "spectrum": {"note": "Near and below the gap it includes the defect states that so fast a quench leaves.", "photon_energy_ev": [2.2, 2.7, 3.2, 3.7, 4.2, 4.7, 5.2, 5.7, 6.2], "epsilon_2": [0.0, 0.0, 0.074, 0.706, 2.25, 3.79, 4.885, 5.927, 6.46]}, "notes_on_the_results": {"remarks": ["4 of the 6 melts showed Bragg peaks at first, and ended amorphous only when cooled again, faster.", "HSE06's highest filled and lowest empty levels at Γ, which may be a defect's, lie 2.97, 3.18, 3.18, 3.53 eV apart in the cells. It puts the six levels on each side of the gap 0.80 eV further apart, on average, than r²SCAN does.", "Tauc's line is fitted to the cells' mean r²SCAN spectrum of independent electrons, raised by that much, where α is 30,000 to 200,000 cm⁻¹. α first reaches 10,000 cm⁻¹ at 3.35 eV and 100,000 cm⁻¹ at 4.00 eV.", "The cells' own indices are 2.546, 2.541, 2.485, 2.522, and those cells' mean density is 8.500 g/cm³."]}, "run_times": ["melt and quench on the learned potential PET-MAD-S 1.6 (with VASP's single points, to correct its pressure), 6 runs (99 to 102 atoms): 7,243 to 11,464 s each on 4 vCPUs (AMD EPYC).", "r²SCAN+rVV10 relaxation in VASP, 6 runs (99 to 102 atoms): 587 to 1,143 s each on 16 vCPUs (AMD EPYC, Intel Xeon).", "r²SCAN response to a field in VASP, 4 runs (99 atoms): 1,619 to 6,077 s each on 16 vCPUs (AMD EPYC).", "r²SCAN+rVV10 force constants in VASP, 4 runs (99 atoms): 519 to 939 s each on 16 vCPUs (AMD EPYC, Intel Xeon).", "r²SCAN+rVV10 elastic constants in VASP, 6 runs (99 to 102 atoms): 881 to 2,296 s each on 16 vCPUs (AMD EPYC, Intel Xeon).", "HSE06 levels in VASP, 4 runs (99 atoms): 180 to 306 s each on 16 vCPUs (AMD EPYC, Intel Xeon).", "r²SCAN optical spectrum in VASP, 4 runs (99 atoms): 643 to 970 s each on 16 vCPUs (AMD EPYC)."]}